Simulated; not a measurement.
{"formula": "Ni3Al15Ge4", "space_group": "Im-3m", "property": "Bader charges", "method": {"name": "r²SCAN, with Bader's analysis of the density", "program": "our DFT code", "known_error": "In our tests on over 100 crystals, our DFT code's and VASP's mean charges of an element differed by 0.01 e in the median, and by about 0.3 e at most, in perchlorates, where our DFT code's match a calculation with all the electrons."}, "notes": ["Sites are numbered by element in the order of the structure's list, and are given only where an element's atoms differ by 0.05 e or more.", "A Bader charge is not an oxidation state: in a salt it's usually smaller, and in an alloy it also counts how the atoms share the space.", "Our own script averages the atoms' charges, and gives any maximum of the density on a bond between two like atoms of a non-metal or metalloid to those atoms.", "Electrons between the atoms, as in an electride, count as an atom's unless the density has a maximum there."], "values": {"mean_charges_e": {"Ni": -4.2, "Al": 1.41, "Ge": -2.14}, "charges_of_unlike_sites_e": {"Al1": 1.08, "Al2": 1.49}, "mean_basin_volumes_Å3": {"Ni": 32.4, "Al": 10.1, "Ge": 29.8}}, "structure": {"cell": {"a": 11.369}, "sites": [["Ni", "12d", 0.25, 0, 0.5], ["Al", "12e", 0.1955, 0, 0], ["Al", "48k", 0.1232, 0.1232, 0.3818], ["Ge", "16f", 0.1645, 0.1645, 0.1645]], "relaxed_in": "r²SCAN", "starting_structure": "a calculated one from the Materials Project"}, "ground_state": {"method": "r²SCAN", "program": "our DFT code", "energy_above_hull_meV_per_atom": 15, "magnetic_order": "none"}, "notes_on_the_results": {"notes": ["The remaining notes are on the crystal's structure and ground state.", "The crystal's relaxation began in space group I-43m with 44 atoms in the primitive cell, and ended within 0.03 Å of the higher symmetry of space group Im-3m."]}, "run_times": {"this_property": ["Our DFT code, r²SCAN single point with Bader charges (44 atoms, 5×5×5 k-mesh): 50 s on 16 vCPUs (AMD EPYC)."]}}